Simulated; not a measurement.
{"formula": "DyAgSe2", "space_group": "P2_12_12_1", "property": "dielectric response", "method": {"name": "r²SCAN perturbation theory, at 0 K", "program": "our DFT code", "known_error": "In our tests against measurements, in r²SCAN, electronic permittivities over 5, in transition metals' compounds, were typically 16% too high (12 crystals), and static ones under 20 in those compounds were 13% off (10, mostly measured at room temperature), but no tested crystal had 4f in the core without being an oxide."}, "notes": ["The indices and the reflectance, at normal incidence, hold well below the gap and above the vibrations, and the polarisability is by Clausius and Mossotti's relation. A single permittivity is a mean over directions, and the single index and the reflectance follow from the mean electronic permittivity. The principal indices are listed lowest first, and the birefringence is their spread.", "Tensors have x along a and y in the plane of a and b, and a Born tensor is that of the atom at its site's listed position, with a row for each direction of the field. An element's sites are numbered in the structure's order.", "The listed frequencies are harmonic, at Γ and transverse, with each degenerate set given once. Stability away from Γ wasn't calculated.", "The static permittivity is for a cell that keeps its shape, so it leaves out any part from a piezoelectric strain.", "The remaining notes are on the crystal's structure and ground state.", "A real form can lie above another if it is made at high pressure or temperature. DFT can also misrank two forms, as r²SCAN puts rutile above anatase, and hcp Co above bcc.", "Dy is calculated as trivalent, with its 4f electrons held in the core, so their moment and levels are left out. Its PAW file is pslibrary's, regenerated with an added f projector that was set by agreement with VASP.", "r²SCAN puts Cu's and Ag's filled d levels too high, so such a compound's gap is typically 0.6 to 1.1 eV too narrow, and can close."], "values": {"static_permittivity": 16.9, "electronic_permittivity": 7.74, "ionic_permittivity": 9.17, "refractive_index": 2.78, "principal_refractive_indices": [2.702, 2.82, 2.823], "birefringence": 0.121, "reflectance_below_the_gap": 0.222, "electronic_polarisability_Å3_per_formula_unit": 16.4, "static_permittivity_tensor": [[18.2, 0, 0], [0, 15.0, 0], [0, 0, 17.5]], "electronic_permittivity_tensor": [[7.3, 0, 0], [0, 7.95, 0], [0, 0, 7.97]], "born_charges_e": [{"site": "Ag", "mean": 1.17, "tensor": [[0.9, -0.07, -0.03], [-0.06, 1.26, 0.04], [-0.08, -0.09, 1.34]]}, {"site": "Dy", "mean": 4.19, "tensor": [[4.48, 0.32, 0.09], [-0.04, 3.86, 0.25], [-0.12, 0.3, 4.23]]}, {"site": "Se1", "mean": -2.69, "tensor": [[-2.68, 0.1, -0.06], [0.14, -2.69, 1.02], [-0.14, 1.01, -2.71]]}, {"site": "Se2", "mean": -2.66, "tensor": [[-2.7, 0, -0.3], [-0.02, -2.42, -0.09], [-0.22, -0.14, -2.87]]}], "infrared_active_frequencies_cm-1": [34, 40, 50, 50, 52, 58, 61, 72, 74, 75, 77, 89, 89, 98, 98, 122, 123, 125, 131, 133, 137, 143, 144, 146, 153, 155, 164, 166, 172, 172, 195, 196, 207], "permittivity_that_each_adds": [0.07, 0.04, 0.22, 0.03, 0.0, 0.0, 0.03, 0.0, 0.01, 0.08, 0.14, 0.0, 0.02, 0.35, 0.0, 0.01, 2.49, 1.83, 0.51, 0.09, 0.01, 0.73, 1.34, 0.41, 0.02, 0.02, 0.38, 0.03, 0.0, 0.26, 0.0, 0.03, 0.01], "other_optical_frequencies_cm-1": [28, 39, 47, 56, 75, 114, 121, 128, 145, 162, 170, 177], "highest_polar_longitudinal_frequency_cm-1": 208}, "structure": {"cell": {"a": 4.233, "b": 6.807, "c": 13.758}, "sites": [["Ag", "4a", 0.0056, 0.2061, 0.3739], ["Dy", "4a", 0.2268, 0.7058, 0.3724], ["Se", "4a", 0.2276, 0.5893, 0.7261], ["Se", "4a", 0.2328, 0.9906, 0.526]], "relaxed_in": "r²SCAN", "starting_structure": "a calculated one from the Materials Project"}, "ground_state": {"method": "r²SCAN", "program": "our DFT code", "energy_above_hull_meV_per_atom": 10, "magnetic_order_without_4f_moments": "none"}, "notes_on_the_results": {"notes": ["Of the 9.17 that the ions add to the mean permittivity, 2.49 comes from the vibration at 123 cm⁻¹ (kinetic energy 56% Se and 43% Dy), 1.83 from that at 125 cm⁻¹ (68% Se and 28% Dy) and 1.34 from that at 144 cm⁻¹ (64% Se and 34% Dy). The lowest vibration that adds 0.1 or more is at 50 cm⁻¹ (73% Ag, 15% Dy and 12% Se), and adds 0.22. The polar vibrations' mean frequency, weighted by what each adds and taken over inverse squares, is 116 cm⁻¹. That leaves out those under 40 cm⁻¹, which together add only 0.07.", "The lowest optical vibration's kinetic energy is 77% Ag and 17% Se, and the highest one's 79% Se and 20% Dy.", "The remaining notes are on the crystal's structure and ground state.", "The crystal lies 10 meV per atom above another structure of this formula, one built by analogy with a form of DyAgTe₂, in space group P-42_1m."]}, "run_times": {"this_property": ["Our DFT code, r²SCAN DFPT Γ-point phonons, permittivity and Born charges with their ground state (16 atoms, 48 k-points, 960-point k-mesh for the field's response in a reduced basis): 24 min on 16 vCPUs (Intel Xeon)."]}}